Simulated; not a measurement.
{"formula": "Ti5Ru4Rh", "space_group": "P4/mmm", "property": "relaxed structure and formation energy", "method": {"name": "r²SCAN", "program": "dft", "known_error": "On alloys and other crystals with few anions or none in our tests, it missed measured formation enthalpies by 0.05 eV per atom and volumes by 1.5% on average. Its competing phases and elements may have used any of our builds. Put on one zero, their energies agreed within 0.13 meV per atom in nine of ten, but about one magnetic run in fifty ended in another state."}, "notes": ["A learned potential took the relaxation's first steps, and DFT finished it. No distortion of lower symmetry was looked for, except any that an order of spins or orbitals brings, so the crystal may be unstable against one.", "The hull is built from a list of measured and predicted phases of these elements, in the same method. Most of those were relaxed by a learned potential and then loosely by DFT, which in a few left the potential's cell as it was.", "In our tests the cohesive energies of 22 transition metals missed by 0.4 eV per atom on average, and a compound carries its elements' errors in proportion.", "The states at the Fermi level are averaged over about 0.1 eV.", "A label such as Ti1 counts that element's sites, in the structure's order.", "The formation energy is relative to ω-Ti (lower in r²SCAN than its usual form), hcp Ru and fcc Rh.", "Our list of phases has no other structure of this formula, so none was compared."], "values": {"formation_energy_eV_per_atom": -0.831, "energy_above_hull_meV_per_atom": 3, "cohesive_energy_eV_per_atom": 6.24, "band_gap_eV": 0.0, "states_at_fermi_level_per_eV_per_atom": 0.39, "unenhanced_sommerfeld_coefficient_mJ_per_K2_per_mol_of_atoms": 0.91, "density_g_per_cm3": 8.57, "volume_Å3_per_atom": 14.46, "magnetic_order": "none", "dimensions_of_bonding": 3, "is_polar": false, "nearest_neighbours_Å": {"Ti–Ru": 2.63, "Ti–Rh": 2.68}, "neighbours": {"Ti1": "8 Ru at 2.66 Å and 6 Ti (2 at 3.05 and 4 at 3.07 Å)", "Ti2": "8 Ru (4 at 2.65 and 4 at 2.67 Å) and 6 Ti (1 at 3.04, 1 at 3.05 and 4 at 3.07 Å)", "Ti3": "4 Ru at 2.63 Å, 4 Rh at 2.68 Å and 6 Ti (1 at 3.04, 4 at 3.07 and 1 at 3.12 Å)", "Ru1": "8 Ti (4 at 2.65 and 4 at 2.66 Å) and 6 Ru (1 at 3.06 and 5 at 3.07 Å)", "Ru2": "8 Ti (4 at 2.63 and 4 at 2.67 Å), 1 Rh at 3.05 Å and 5 Ru at 3.07 Å", "Rh": "8 Ti at 2.68 Å, 2 Ru at 3.05 Å and 4 Rh at 3.07 Å"}, "lowest_mixture_of_other_formulas": [{"formula": "TiRu", "space_group": "Pm-3m", "share_of_atoms": 0.8, "formation_energy_eV_per_atom": -0.839, "structure_is_from": "the Materials Project"}, {"formula": "TiRh", "space_group": "Cmcm", "share_of_atoms": 0.2, "formation_energy_eV_per_atom": -0.814, "structure_is_by_analogy": true}], "energy_above_that_mixture_meV_per_atom": 3}, "structure": {"cell": {"a": 3.075, "c": 15.295}, "sites": [["Ti", "1a", 0, 0, 0], ["Ti", "2g", 0, 0, 0.1992], ["Ti", "2g", 0, 0, 0.3979], ["Ru", "2h", 0.5, 0.5, 0.1001], ["Ru", "2h", 0.5, 0.5, 0.3009], ["Rh", "1d", 0.5, 0.5, 0.5]], "relaxed_in": "r²SCAN", "before_relaxation": {"source": "a calculated one from the Alexandria database", "space_group": "P4/mmm", "cell": {"a": 3.092, "c": 15.365}, "sites": [["Ti", "1a", 0, 0, 0], ["Ti", "2g", 0, 0, 0.1995], ["Ti", "2g", 0, 0, 0.3985], ["Ru", "2h", 0.5, 0.5, 0.1001], ["Ru", "2h", 0.5, 0.5, 0.3008], ["Rh", "1d", 0.5, 0.5, 0.5]]}}, "notes_on_the_results": {"notes": ["The relaxed crystal is itself among the listed phases, one from Alexandria.", "No lower state came from starting with parallel or opposed spins."]}, "run_times": {"relaxation_and_ground_state": ["The learned potential PET-MAD, first guess at the structure, which DFT may not use (10 atoms): 11 s on 4 vCPUs (Intel Xeon).", "r²SCAN single point, 6 runs (10 atoms): from 10 s (64 k-points, spin-polarised) to 22 s (256 k-points, spin-polarised, light settings) on 4 vCPUs (AMD EPYC), summing to 88 s.", "r²SCAN single point, 4 runs (20 atoms, 128 k-points, spin-polarised, light settings): 9 to 18 s each on 16 vCPUs (AMD EPYC), summing to 52 s.", "r²SCAN relaxation (10 atoms, 288 k-points, 5 steps): 10 s on 16 vCPUs (AMD EPYC).", "r²SCAN single point with band energies (10 atoms, 324 k-points, bands at 162 k-points): 10 s on 16 vCPUs (AMD EPYC).", "Together these used 26 vCPU-minutes."]}}